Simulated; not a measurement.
{"material": "amorphous Si₁O₀.₈N₀.₈ on monolayer WSe₂", "family": "amorphous insulators on monolayer channels", "design": {"channel": "WSe2", "host": "Si", "guest": null, "share": 0.2, "nitrogen": 0.5}, "what": "one periodic stack of amorphous Si₁O₀.₈N₀.₈ and monolayer WSe₂, with two interfaces", "formula": "W12H8N48O48Se24Si58", "method": "A stack is periodic, with one perfect trigonal prismatic sheet of 12 formula units between the two faces of a film of the insulator. The film was melted and quenched alone by the learned potential PET-MAD, with every mass set to 25 u, and four hydrogens on each face, which extra anions balance (two H₂O in an oxide). Restraints kept it within 21 Å, the anions apart, and each hydrogen on an anion near its face. That potential, with D3's dispersion, laid the sheet on the film and set the stack's height. Then r²SCAN+rVV10 relaxed its atoms for up to about eight steps at Γ, and r²SCAN at one other k-point lined up the sheet and the film's middle by the potentials at their atoms. The insulator's edges are medians over 5 cells of the glass alone, which PET-MAD quenched and r²SCAN relaxed. They are from PBE0 with 1/ε∞ of exact exchange, in one snapshot of PET-MAD's zero-point and 300 K vibrations. The sheet is cut from the 2H crystal, as r²SCAN+rVV10 relaxes that. Its edges are the free sheet's in HSE06, each moved as spin–orbit coupling moves r²SCAN's. The code is our DFT code, but for the crystal, the spin–orbit shifts and the glass's ε∞, which are VASP's.", "check_against_measurements": {"summary": "This method failed its check, against 20 barriers for holes by photoemission on MoS₂ and WS₂ of one or more layers. A change of insulator was 1.31 eV off (root mean square), where 0.5 was allowed and predicting no change gives 1.28. The values were 1.0 eV off, and the worst, one each of TiO₂ and ZnO, 2.5 eV. Three changes of channel on silica were 0.95 eV off, against 0.57. Six conduction edges by internal photoemission were from 0.4 eV too low to 1.4 eV too high. These figures are from before hydrogen was tethered to the anions in the melt. The channel's gap, which the barrier for electrons subtracts, is unchecked, as are the density, the permittivity and the bonds.", "properties": {}}, "caveats": ["The barriers rest on the dipoles of the film's faces, which the potential and the assumed amount of hydrogen set, and the standard errors leave that out. The potential feels no long-range field, and nothing keeps a film unpolarised. So a stack's barriers are for the film's middle, between faces whose own can differ by 2 eV. An insulator that is grown on a sheet may meet it quite differently, and its screening of the sheet's gap isn't included.", "A stack has a gap if r²SCAN gives it over 0.3 eV at its one k-point. The others are averaged in, and the mean is unsound if they are the majority.", "By our own rule, a cell is partly crystallised if its cations' strongest Bragg peak is over half a perfect crystal's. Glassy ones have 0.15 to 0.4 of it, and some lie between.", "The hybrid's gaps of these glasses can miss those of real films by about 2 eV either way. Silica's is 9.9 eV against a measured 8.9 (Afanas'ev and Stesmans, 2000).", "The quick quench leaves defects in some films, such as molecules of water, or silicon with under four anions."], "against_photoemission": "This very pair wasn't compared. In the check's SiO₂ on multilayer WSe₂, the insulator's conduction edge over the channel's valence edge is 0.41 eV below one group's measured value. Nitrogen moves the valence edge, and this design may miss by another amount.", "this_stack": {"electron_barrier_ev": 2.326, "hole_barrier_ev": 2.339, "r2scan_gap_at_one_k_point_ev": 0.115}, "mean_of_all_stacks": {"electron_barrier_ev": 1.85, "hole_barrier_ev": 2.815, "percent_with_a_gap": 50.0}, "partly_crystallised": false, "strongest_bragg_peak_of_the_cations": 0.194, "closest_pair_across_without_hydrogen": {"atoms": "Se–Si", "angstrom": 2.78}, "hydrogens_on_no_anion": 0, "oxygens_with_two_or_more_hydrogens": 0, "silicons_with_under_four_anions": 6, "quench_ps": 14.1, "structure_from_learned_potential": {"lattice_angstrom": [[11.424, 0.0, 0.0], [-5.712, 9.894, 0.0], [0.0, 0.0, 27.68]], "sites_fractional": [["W", 0.1652, 0.6762, 0.0543], ["Se", 0.8324, 0.3437, 0.9948], ["Se", 0.8336, 0.3435, 0.1149], ["W", 0.3334, 0.0112, 0.0547], ["Se", 0.9983, 0.6771, 0.9947], ["Se", 0.9998, 0.6767, 0.115], ["W", 0.1674, 0.1778, 0.0546], ["Se", 0.8321, 0.8429, 0.9949], ["Se", 0.8349, 0.8459, 0.1159], ["W", 0.3331, 0.5109, 0.055], ["Se", 0.9996, 0.1761, 0.9946], ["Se", 0.0018, 0.1785, 0.1139], ["W", 0.4988, 0.8421, 0.0552], ["Se", 0.1666, 0.5106, 0.994], ["Se", 0.1657, 0.5103, 0.1146], ["W", 0.4996, 0.344, 0.0551], ["Se", 0.1648, 0.0084, 0.995], ["Se", 0.1666, 0.0116, 0.1147], ["W", 0.6668, 0.6775, 0.0557], ["Se", 0.334, 0.3453, 0.9951], ["Se", 0.3328, 0.3441, 0.1151], ["W", 0.8335, 0.0097, 0.0554], ["Se", 0.5008, 0.677, 0.995], ["Se", 0.4991, 0.6767, 0.1157], ["W", 0.6655, 0.1777, 0.0553], ["Se", 0.3327, 0.8432, 0.9945], ["Se", 0.332, 0.8432, 0.1137], ["W", 0.8323, 0.5104, 0.0551], ["Se", 0.4998, 0.1776, 0.9947], ["Se", 0.4993, 0.1772, 0.1151], ["W", 0.9981, 0.8431, 0.0552], ["Se", 0.6664, 0.5114, 0.995], ["Se", 0.666, 0.5099, 0.1155], ["W", 0.0002, 0.3443, 0.0543], ["Se", 0.6649, 0.0095, 0.9965], ["Se", 0.6656, 0.0101, 0.115], ["Si", 0.4867, 0.2179, 0.369], ["O", 0.5962, 0.797, 0.5823], ["Si", 0.4477, 0.5543, 0.3009], ["O", 0.7933, 0.5667, 0.415], ["Si", 0.6534, 0.0291, 0.7045], ["O", 0.9355, 0.4442, 0.4266], ["Si", 0.5599, 0.123, 0.7663], ["N", 0.2994, 0.4261, 0.3033], ["N", 0.2923, 0.202, 0.8887], ["N", 0.7917, 0.9901, 0.8024], ["N", 0.384, 0.2119, 0.2352], ["Si", 0.5795, 0.3371, 0.4645], ["O", 0.1774, 0.9343, 0.7246], ["N", 0.3083, 0.8353, 0.2322], ["Si", 0.4409, 0.4832, 0.6161], ["O", 0.6543, 0.9324, 0.4132], ["Si", 0.1507, 0.043, 0.7519], ["N", 0.4875, 0.6873, 0.3388], ["O", 0.0014, 0.7435, 0.3704], ["Si", 0.0319, 0.1062, 0.4883], ["N", 0.0837, 0.3258, 0.6781], ["Si", 0.4205, 0.9453, 0.3505], ["O", 0.8422, 0.7467, 0.2288], ["Si", 0.9841, 0.3664, 0.799], ["N", 0.337, 0.2568, 0.5394], ["N", 0.781, 0.6008, 0.3074], ["Si", 0.7306, 0.6941, 0.2747], ["O", 0.6652, 0.7033, 0.8153], ["N", 0.5675, 0.2817, 0.3156], ["O", 0.5136, 0.4324, 0.473], ["N", 0.1237, 0.191, 0.2343], ["N", 0.4879, 0.6071, 0.6591], ["N", 0.4643, 0.1677, 0.4803], ["Si", 0.5338, 0.2388, 0.2534], ["N", 0.5131, 0.9654, 0.7429], ["N", 0.2706, 0.3663, 0.6042], ["O", 0.7996, 0.5874, 0.7923], ["O", 0.2505, 0.3529, 0.3982], ["Si", 0.3966, 0.7965, 0.7567], ["Si", 0.4569, 0.5736, 0.7237], ["O", 0.4772, 0.9182, 0.4744], ["Si", 0.6707, 0.8095, 0.7755], ["N", 0.5078, 0.7315, 0.7497], ["Si", 0.8628, 0.5532, 0.6697], ["Si", 0.8634, 0.518, 0.4558], ["Si", 0.8182, 0.8888, 0.4649], ["Si", 0.1903, 0.1544, 0.8402], ["O", 0.5667, 0.5797, 0.2642], ["N", 0.7713, 0.0344, 0.8881], ["Si", 0.8677, 0.763, 0.6035], ["Si", 0.0474, 0.4344, 0.6585], ["O", 0.6198, 0.1159, 0.8202], ["N", 0.8366, 0.1912, 0.3788], ["O", 0.685, 0.1472, 0.4585], ["N", 0.4825, 0.0717, 0.3908], ["N", 0.2653, 0.7543, 0.7108], ["N", 0.9753, 0.6676, 0.7088], ["N", 0.0307, 0.261, 0.7702], ["Si", 0.1851, 0.9416, 0.5922], ["N", 0.2105, 0.9633, 0.5248], ["N", 0.1217, 0.9463, 0.2419], ["Si", 0.6481, 0.5587, 0.7979], ["Si", 0.9212, 0.3713, 0.3722], ["O", 0.9975, 0.0122, 0.7424], ["Si", 0.5526, 0.8344, 0.4577], ["O", 0.4437, 0.6894, 0.4362], ["N", 0.8824, 0.0585, 0.4564], ["N", 0.5117, 0.548, 0.5582], ["N", 0.7326, 0.8368, 0.2908], ["N", 0.0188, 0.8237, 0.577], ["N", 0.8197, 0.0594, 0.708], ["Si", 0.9647, 0.1808, 0.3477], ["Si", 0.1749, 0.6666, 0.828], ["O", 0.1399, 0.5806, 0.6344], ["Si", 0.6293, 0.7119, 0.5452], ["O", 0.167, 0.0224, 0.8091], ["O", 0.4705, 0.3582, 0.629], ["O", 0.7546, 0.8041, 0.728], ["N", 0.5305, 0.4896, 0.7503], ["N", 0.9699, 0.7015, 0.4739], ["O", 0.1078, 0.497, 0.824], ["N", 0.3327, 0.7639, 0.811], ["Si", 0.7784, 0.9059, 0.6822], ["N", 0.6774, 0.1884, 0.7188], ["Si", 0.1925, 0.8523, 0.2682], ["Si", 0.9255, 0.5875, 0.7663], ["O", 0.0644, 0.7111, 0.2865], ["O", 0.8585, 0.1354, 0.2084], ["Si", 0.3792, 0.6849, 0.3841], ["Si", 0.7709, 0.0941, 0.4278], ["O", 0.1374, 0.6842, 0.8842], ["Si", 0.455, 0.3363, 0.783], ["N", 0.8734, 0.4577, 0.3327], ["Si", 0.2248, 0.1226, 0.2365], ["Si", 0.4434, 0.9599, 0.2627], ["O", 0.8181, 0.6162, 0.627], ["Si", 0.7963, 0.3495, 0.7128], ["N", 0.6292, 0.9007, 0.665], ["N", 0.1808, 0.1309, 0.4575], ["N", 0.2406, 0.2219, 0.7437], ["N", 0.0775, 0.7033, 0.7896], ["N", 0.892, 0.4151, 0.6598], ["O", 0.8885, 0.8631, 0.8851], ["O", 0.3524, 0.8093, 0.3814], ["O", 0.7337, 0.4097, 0.4878], ["Si", 0.3241, 0.2409, 0.6054], ["Si", 0.252, 0.7364, 0.6494], ["O", 0.5446, 0.1024, 0.2376], ["Si", 0.1965, 0.3136, 0.5493], ["Si", 0.9397, 0.6336, 0.3256], ["O", 0.9584, 0.9251, 0.4978], ["Si", 0.885, 0.9869, 0.8655], ["O", 0.8514, 0.8658, 0.6402], ["N", 0.2875, 0.2769, 0.7957], ["O", 0.2804, 0.4307, 0.5073], ["N", 0.0465, 0.3518, 0.3431], ["Si", 0.4197, 0.4269, 0.5169], ["N", 0.66, 0.8012, 0.4909], ["Si", 0.1662, 0.3254, 0.7279], ["O", 0.5589, 0.418, 0.8294], ["Si", 0.2081, 0.195, 0.3996], ["O", 0.0611, 0.124, 0.3698], ["O", 0.3294, 0.1848, 0.3727], ["Si", 0.5186, 0.0683, 0.452], ["O", 0.2947, 0.4796, 0.7332], ["O", 0.3849, 0.7603, 0.6222], ["N", 0.237, 0.0843, 0.6207], ["Si", 0.6058, 0.839, 0.315], ["Si", 0.919, 0.0933, 0.7571], ["O", 0.8413, 0.8182, 0.4179], ["O", 0.908, 0.1059, 0.2969], ["Si", 0.2986, 0.1221, 0.4994], ["O", 0.0382, 0.1221, 0.8555], ["Si", 0.9508, 0.098, 0.2422], ["Si", 0.1348, 0.7752, 0.7333], ["O", 0.2344, 0.5596, 0.3772], ["O", 0.8718, 0.2603, 0.8367], ["Si", 0.7497, 0.1049, 0.8376], ["O", 0.5895, 0.3317, 0.4065], ["O", 0.2236, 0.8443, 0.6227], ["N", 0.3258, 0.9594, 0.3056], ["Si", 0.2121, 0.421, 0.3531], ["N", 0.046, 0.1915, 0.537], ["Si", 0.0408, 0.8383, 0.5159], ["N", 0.6899, 0.3768, 0.2421], ["O", 0.4807, 0.2083, 0.7701], ["N", 0.5363, 0.9369, 0.3083], ["N", 0.9005, 0.424, 0.7623], ["Si", 0.9596, 0.9023, 0.2238], ["O", 0.7335, 0.4514, 0.7043], ["Si", 0.909, 0.7242, 0.4178], ["Si", 0.5213, 0.763, 0.6344], ["O", 0.7748, 0.7295, 0.5557], ["Si", 0.7241, 0.4254, 0.3018], ["H", 0.7907, 0.1473, 0.225], ["H", 0.177, 0.2918, 0.2428], ["H", 0.2995, 0.7999, 0.1981], ["H", 0.7353, 0.4268, 0.2115], ["H", 0.1102, 0.7513, 0.8864], ["H", 0.7811, 0.0744, 0.9213], ["H", 0.3938, 0.2534, 0.8852], ["H", 0.2616, 0.1498, 0.9199]]}, "structure_after_r2scan": {"lattice_angstrom": [[11.424, 0.0, 0.0], [-5.712, 9.894, 0.0], [0.0, 0.0, 27.68]], "sites_fractional": [["W", 0.1952, 0.7047, 0.0575], ["Se", 0.8618, 0.3718, 0.9978], ["Se", 0.8633, 0.3715, 0.1188], ["W", 0.3642, 0.0393, 0.0578], ["Se", 0.0277, 0.7052, 0.9978], ["Se", 0.0302, 0.7036, 0.1192], ["W", 0.1969, 0.2067, 0.0577], ["Se", 0.8622, 0.8709, 0.9992], ["Se", 0.8684, 0.8739, 0.1216], ["W", 0.3629, 0.5384, 0.0583], ["Se", 0.0278, 0.2034, 0.9976], ["Se", 0.0328, 0.2085, 0.1178], ["W", 0.5286, 0.8692, 0.0582], ["Se", 0.1964, 0.5385, 0.9972], ["Se", 0.1958, 0.5387, 0.1182], ["W", 0.5288, 0.3717, 0.0585], ["Se", 0.1939, 0.0358, 0.9987], ["Se", 0.1984, 0.0412, 0.1182], ["W", 0.6972, 0.7051, 0.0601], ["Se", 0.3637, 0.3733, 0.9976], ["Se", 0.3623, 0.372, 0.1188], ["W", 0.8641, 0.0383, 0.0599], ["Se", 0.532, 0.7042, 0.9982], ["Se", 0.5278, 0.7041, 0.1195], ["W", 0.6956, 0.2057, 0.0587], ["Se", 0.3629, 0.8712, 0.9971], ["Se", 0.3632, 0.872, 0.1169], ["W", 0.8625, 0.5384, 0.0586], ["Se", 0.5301, 0.2061, 0.9976], ["Se", 0.5291, 0.2054, 0.1187], ["W", 0.0289, 0.8704, 0.0593], ["Se", 0.6963, 0.5403, 0.9985], ["Se", 0.6952, 0.5358, 0.1195], ["W", 0.0294, 0.3722, 0.0577], ["Se", 0.6959, 0.0376, 0.9999], ["Se", 0.693, 0.0365, 0.1186], ["Si", 0.476, 0.2087, 0.3671], ["O", 0.5848, 0.7908, 0.581], ["Si", 0.4375, 0.5453, 0.3011], ["O", 0.7843, 0.5568, 0.4123], ["Si", 0.6535, 0.0254, 0.7046], ["O", 0.9261, 0.4343, 0.4244], ["Si", 0.5597, 0.1209, 0.7658], ["N", 0.2904, 0.4159, 0.3034], ["N", 0.2922, 0.2083, 0.8902], ["N", 0.7886, 0.9862, 0.8035], ["N", 0.3758, 0.1996, 0.2316], ["Si", 0.5706, 0.3292, 0.4626], ["O", 0.1768, 0.9331, 0.7259], ["N", 0.2937, 0.8218, 0.231], ["Si", 0.4282, 0.4774, 0.6153], ["O", 0.6421, 0.9212, 0.411], ["Si", 0.1506, 0.0411, 0.7538], ["N", 0.4743, 0.6781, 0.339], ["O", 0.9897, 0.7356, 0.368], ["Si", 0.0222, 0.0969, 0.4859], ["N", 0.0842, 0.3171, 0.6772], ["Si", 0.4042, 0.9336, 0.3493], ["O", 0.8222, 0.7383, 0.226], ["Si", 0.9837, 0.3655, 0.7993], ["N", 0.3276, 0.2487, 0.5374], ["N", 0.7698, 0.5896, 0.3046], ["Si", 0.719, 0.6863, 0.2739], ["O", 0.661, 0.6992, 0.8157], ["N", 0.5569, 0.271, 0.3134], ["O", 0.5067, 0.4262, 0.4715], ["N", 0.1192, 0.1835, 0.2342], ["N", 0.477, 0.6032, 0.658], ["N", 0.4552, 0.1602, 0.4784], ["Si", 0.5238, 0.2257, 0.2512], ["N", 0.5114, 0.9634, 0.7422], ["N", 0.2603, 0.3575, 0.6014], ["O", 0.7959, 0.5842, 0.7915], ["O", 0.2387, 0.3429, 0.3976], ["Si", 0.3945, 0.7956, 0.757], ["Si", 0.4513, 0.5705, 0.7238], ["O", 0.4667, 0.9099, 0.4727], ["Si", 0.667, 0.8054, 0.7757], ["N", 0.5037, 0.7281, 0.75], ["Si", 0.8627, 0.5501, 0.6695], ["Si", 0.8546, 0.509, 0.4536], ["Si", 0.8074, 0.8787, 0.4637], ["Si", 0.1904, 0.1552, 0.8414], ["O", 0.555, 0.574, 0.2632], ["N", 0.7725, 0.0378, 0.8893], ["Si", 0.8602, 0.7554, 0.6029], ["Si", 0.0496, 0.4284, 0.6591], ["O", 0.6199, 0.114, 0.8197], ["N", 0.8256, 0.1801, 0.3769], ["O", 0.6746, 0.1381, 0.4558], ["N", 0.4693, 0.0616, 0.389], ["N", 0.2616, 0.7514, 0.7117], ["N", 0.9727, 0.6659, 0.7089], ["N", 0.0281, 0.2584, 0.7707], ["Si", 0.176, 0.9321, 0.5912], ["N", 0.202, 0.9544, 0.5229], ["N", 0.1066, 0.9343, 0.2371], ["Si", 0.6446, 0.5558, 0.7973], ["Si", 0.9109, 0.3605, 0.3702], ["O", 0.9964, 0.0079, 0.7455], ["Si", 0.5415, 0.8253, 0.4564], ["O", 0.43, 0.6805, 0.4356], ["N", 0.8712, 0.0478, 0.4543], ["N", 0.5009, 0.541, 0.5572], ["N", 0.7235, 0.8272, 0.2936], ["N", 0.0092, 0.8192, 0.5748], ["N", 0.8192, 0.054, 0.7087], ["Si", 0.9545, 0.1701, 0.3462], ["Si", 0.1732, 0.6659, 0.8282], ["O", 0.1495, 0.574, 0.6355], ["Si", 0.6194, 0.7051, 0.5449], ["O", 0.1699, 0.0228, 0.8111], ["O", 0.4594, 0.3532, 0.6285], ["O", 0.7515, 0.7988, 0.7285], ["N", 0.5273, 0.4875, 0.7498], ["N", 0.9601, 0.6922, 0.4717], ["O", 0.108, 0.4968, 0.8239], ["N", 0.3316, 0.766, 0.8117], ["Si", 0.7763, 0.9006, 0.6827], ["N", 0.6797, 0.1854, 0.7188], ["Si", 0.1773, 0.8416, 0.2653], ["Si", 0.9232, 0.5854, 0.7665], ["O", 0.0504, 0.7003, 0.2841], ["O", 0.8657, 0.1454, 0.2079], ["Si", 0.3642, 0.6748, 0.3837], ["Si", 0.7599, 0.0834, 0.4258], ["O", 0.1356, 0.6834, 0.8847], ["Si", 0.4523, 0.3333, 0.7824], ["N", 0.8626, 0.448, 0.3311], ["Si", 0.2163, 0.1109, 0.2329], ["Si", 0.4292, 0.9464, 0.2616], ["O", 0.8162, 0.609, 0.6257], ["Si", 0.7975, 0.3472, 0.7128], ["N", 0.6296, 0.8975, 0.6647], ["N", 0.1716, 0.1205, 0.4556], ["N", 0.2391, 0.2192, 0.7444], ["N", 0.0747, 0.7014, 0.79], ["N", 0.896, 0.4145, 0.6601], ["O", 0.8824, 0.8612, 0.8878], ["O", 0.3356, 0.7983, 0.3805], ["O", 0.7251, 0.4007, 0.4855], ["Si", 0.3159, 0.2342, 0.6041], ["Si", 0.2483, 0.7334, 0.6505], ["O", 0.533, 0.088, 0.2365], ["Si", 0.1875, 0.3051, 0.5465], ["Si", 0.9277, 0.6239, 0.3238], ["O", 0.9495, 0.9163, 0.4958], ["Si", 0.8825, 0.9855, 0.8665], ["O", 0.8475, 0.8579, 0.6405], ["N", 0.2861, 0.2758, 0.7964], ["O", 0.2725, 0.4227, 0.5048], ["N", 0.0359, 0.341, 0.3415], ["Si", 0.4121, 0.4198, 0.5156], ["N", 0.6496, 0.7929, 0.4897], ["Si", 0.1632, 0.321, 0.7284], ["O", 0.5566, 0.4155, 0.8289], ["Si", 0.1984, 0.1856, 0.3982], ["O", 0.0518, 0.1144, 0.3684], ["O", 0.3194, 0.1771, 0.3703], ["Si", 0.5085, 0.0598, 0.4502], ["O", 0.2899, 0.4766, 0.7338], ["O", 0.3865, 0.7748, 0.6233], ["N", 0.233, 0.0768, 0.6187], ["Si", 0.5954, 0.8305, 0.3161], ["Si", 0.9176, 0.0899, 0.7583], ["O", 0.8292, 0.8072, 0.4165], ["O", 0.8992, 0.0937, 0.2956], ["Si", 0.2895, 0.1133, 0.498], ["O", 0.0363, 0.1182, 0.8563], ["Si", 0.9463, 0.0916, 0.241], ["Si", 0.1317, 0.7734, 0.7338], ["O", 0.2204, 0.5486, 0.3766], ["O", 0.8717, 0.2605, 0.8375], ["Si", 0.75, 0.1048, 0.8379], ["O", 0.5789, 0.3232, 0.4045], ["O", 0.2015, 0.8272, 0.6229], ["N", 0.3109, 0.9475, 0.3036], ["Si", 0.2011, 0.411, 0.3524], ["N", 0.0365, 0.1842, 0.5339], ["Si", 0.0324, 0.8298, 0.5143], ["N", 0.6797, 0.3639, 0.2402], ["O", 0.4803, 0.2061, 0.7699], ["N", 0.5206, 0.9238, 0.3079], ["N", 0.8999, 0.4225, 0.7625], ["Si", 0.9424, 0.8922, 0.218], ["O", 0.7327, 0.4469, 0.7033], ["Si", 0.8985, 0.7148, 0.4159], ["Si", 0.516, 0.7624, 0.6343], ["O", 0.7648, 0.7225, 0.5555], ["Si", 0.714, 0.4145, 0.2997], ["H", 0.7885, 0.1456, 0.222], ["H", 0.1732, 0.2843, 0.2423], ["H", 0.2856, 0.7833, 0.1976], ["H", 0.7291, 0.4106, 0.2097], ["H", 0.0988, 0.743, 0.8858], ["H", 0.7977, 0.0939, 0.9198], ["H", 0.3936, 0.2621, 0.8857], ["H", 0.2662, 0.15, 0.92]]}, "definitions": "The barrier for holes is the channel's valence edge less the insulator's, and that for electrons is the insulator's conduction edge less the channel's. By our own rule, the glass's valence edge passes over one filled level for every 20 anions, which in oxides usually puts it 0.2 to 0.7 eV under the highest, and with nitrogen can put it further. Its conduction edge passes over up to as many empty levels that are spread over fewer than ten atoms.", "run_times": ["r²SCAN and HSE06 on the channel in our DFT code, 2 runs (3 to 12 atoms): 24 to 45 s each on 16 vCPUs (AMD EPYC, Intel Xeon).", "melt, quench and vibrations of the glass with PET-MAD, 6 runs (125 atoms): 1,807 to 3,124 s each on 4 vCPUs (AMD EPYC).", "r²SCAN relaxation of the glass in our DFT code, 5 runs (125 atoms): 89 to 434 s each on 16 vCPUs (AMD EPYC).", "levels of the glass in our DFT code, once with HSE06 and twice with dielectric-dependent PBE0, 5 runs (125 atoms): 281 to 481 s each on 16 vCPUs (AMD EPYC, Intel Xeon).", "r²SCAN relaxation of the glass in our DFT code, with no result: 279 s on 16 vCPUs (AMD EPYC).", "melt and quench of the film with PET-MAD, 16 runs (162 atoms): 1,185 to 2,936 s each on 4 vCPUs (AMD EPYC, Intel Xeon).", "relaxation of the sheet on the film with PET-MAD and D3, 16 runs (198 atoms): 242 to 964 s each on 4 vCPUs (AMD EPYC, Intel Xeon).", "r²SCAN+rVV10 relaxation of the stack in our DFT code, 16 runs (198 atoms): 96 to 207 s each on 16 vCPUs (AMD EPYC, Intel Xeon)."]}